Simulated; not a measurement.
{"formula": "Cd5TeS4", "space_group": "R3m", "property": "Bader charges", "method": {"name": "r²SCAN+rVV10, with Bader's analysis of the density", "program": "our DFT code", "known_error": "In our tests on over 100 crystals, our DFT code's and VASP's mean charges of an element differed by 0.01 e in the median, and by about 0.3 e at most, in perchlorates, where our DFT code's match a calculation with all the electrons."}, "notes": ["Sites are numbered by element in the order of the structure's list, and are given only where an element's atoms differ by 0.05 e or more.", "A Bader charge is not an oxidation state: in a salt it's usually smaller, and in an alloy it also counts how the atoms share the space.", "Our own script averages the atoms' charges, and gives any maximum of the density on a bond between two like atoms of a non-metal or metalloid to those atoms.", "The values leave out spin–orbit coupling.", "The remaining notes are on the crystal's structure and ground state.", "With spin–orbit coupling a gap in r²SCAN+rVV10 is usually too narrow, so it needn't be nearer the real one than the gap without."], "caution": "The crystal's structure or ground state is in some doubt; see the notes after the results.", "values": {"mean_charges_e": {"Cd": 0.87, "Te": -0.6, "S": -0.93}, "charges_of_unlike_sites_e": {"Cd1": 0.65, "Cd2": 0.93, "Cd3": 0.94, "Cd4": 0.87, "Cd5": 0.94}, "mean_basin_volumes_Å3": {"Cd": 21.3, "Te": 39.8, "S": 30.3}}, "structure": {"cell": {"a": 4.226, "c": 51.896}, "sites": [["Cd", "3a", 0, 0, 0], ["Cd", "3a", 0, 0, 0.1909], ["Cd", "3a", 0, 0, 0.3966], ["Cd", "3a", 0, 0, 0.5883], ["Cd", "3a", 0, 0, 0.7938], ["Te", "3a", 0, 0, 0.6425], ["S", "3a", 0, 0, 0.0485], ["S", "3a", 0, 0, 0.2399], ["S", "3a", 0, 0, 0.4456], ["S", "3a", 0, 0, 0.8427]], "relaxed_in": "r²SCAN+rVV10", "starting_structure": "a calculated one from the Alexandria database"}, "ground_state": {"method": "r²SCAN+rVV10", "program": "our DFT code", "energy_above_hull_meV_per_atom": 33, "magnetic_order": "none"}, "notes_on_the_results": {"notes": ["The remaining notes are on the crystal's structure and ground state.", "Another structure of this formula, one from the Materials Project in space group I-4m2, lies 10 meV per atom below the crystal.", "In r²SCAN+rVV10, a gap as narrow as this crystal's is often half the real one, or less."]}, "run_times": {"this_property": ["Our DFT code, r²SCAN+rVV10 single point with Bader charges (10 atoms, 169 k-points): 22 s on 4 vCPUs (AMD EPYC)."]}}